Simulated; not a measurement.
{"formula": "Ba2DyBiO6", "space_group": "Fm-3m", "property": "electronic permittivity and Born charges", "method": {"name": "HSE06 perturbation theory, with the ions held, on the structure from r²SCAN", "program": "our DFT code", "known_error": "In our tests of HSE06 on 19 crystals without moments, the electronic permittivity was typically 2% from the measured one, and at worst 35% too low, but no tested crystal had 4f in the core."}, "notes": ["The indices and the reflectance, at normal incidence, hold well below the gap and above the vibrations, and the polarisability is by Clausius and Mossotti's relation.", "Tensors have x along a and y in the plane of a and b, and a Born tensor is that of the atom at its site's listed position, with a row for each direction of the field.", "The values leave out spin–orbit coupling.", "The remaining notes are on the crystal's structure and ground state.", "A real form can lie above another if it is made at high pressure or temperature. DFT can also misrank two forms, as r²SCAN puts rutile above anatase, and hcp Co above bcc.", "Dy is calculated as trivalent, with its 4f electrons held in the core, so their moment and levels are left out. Its PAW file is pslibrary's, regenerated with an added f projector that was set by agreement with VASP.", "The gap in r²SCAN is usually too narrow, but the 4f levels that are left out, above all Pr's and Tb's, can really lie inside a wide gap, and make the real one narrower still.", "The ground state's values with spin–orbit coupling are our DFT code's without it, plus the changes that VASP finds in r²SCAN, since our DFT code can't add it with our PAW files that hold 4f electrons in the core."], "caution": "Some of these results are doubtful; see the notes after them.", "structure": {"cell": {"a": 8.605}, "sites": [["Ba", "8c", 0.25, 0.25, 0.25], ["Dy", "4a", 0, 0, 0], ["Bi", "4b", 0.5, 0.5, 0.5], ["O", "24e", 0.2571, 0, 0]], "relaxed_in": "r²SCAN", "starting_structure": "a measured one from the Crystallography Open Database"}, "values": {"electronic_permittivity": 4.12, "refractive_index": 2.03, "principal_refractive_indices": [2.031, 2.031, 2.031], "birefringence": 0.0, "reflectance_below_the_gap": 0.116, "electronic_polarisability_Å3_per_formula_unit": 19.4, "electronic_permittivity_tensor": [[4.12, 0, 0], [0, 4.12, 0], [0, 0, 4.12]], "born_charges_e": [{"site": "Ba", "mean": 2.72}, {"site": "Dy", "mean": 4.51}, {"site": "Bi", "mean": 4.88}, {"site": "O", "mean": -2.47, "tensor": [[-3.55, 0, 0], [0, -1.93, 0], [0, 0, -1.93]]}]}, "ground_state": {"method": "r²SCAN", "program": "our DFT code", "energy_above_hull_meV_per_atom": 6, "magnetic_order_without_4f_moments": "none"}, "notes_on_the_results": {"notes": ["The structure's stability wasn't tested in HSE06. In r²SCAN a vibration at Γ is imaginary, at 103i cm⁻¹.", "The remaining notes are on the crystal's structure and ground state.", "The crystal lies 6 meV per atom above another structure of this formula, one built by analogy with a form of Ba₂TbBiO₆, in space group C2/m."]}, "run_times": {"this_property": ["Our DFT code, HSE06 single point (10 atoms, 3×3×3 k-mesh): 12 s on 16 vCPUs (Intel Xeon).", "Our DFT code, HSE06 DFPT permittivity and Born charges with their ground state (10 atoms, 3×3×3 k-mesh, 4×4×4 k-mesh for the field's response in a reduced basis, 8×8×8 k-mesh for the sum of the electric susceptibility, 2×2×2 k-mesh for the exact exchange in that response): 2.8 min on 16 vCPUs (Intel Xeon).", "Together these used 47 vCPU-minutes."]}}